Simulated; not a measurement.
{"formula": "SrAl2O4", "space_group": "C2", "property": "band gap", "method": {"name": "HSE06, without phonons or spin–orbit coupling, but for the values that name the coupling", "program": "dft"}, "notes": ["Coordinates of k are in the reciprocal axes of the conventional cell."], "caution": "The crystal's structure or ground state is in some doubt; see the notes after the results.", "structure": {"cell": {"a": 8.974, "b": 5.069, "c": 8.502, "beta": 93.64}, "sites": [["Sr", "4c", 0.0126, 0, 0.2413], ["Al", "4c", 0.1659, 0.4799, 0.5529], ["Al", "4c", 0.1671, 0.5339, 0.9437], ["O", "2a", 0, 0.6722, 0], ["O", "2b", 0, 0.3044, 0.5], ["O", "4c", 0.1667, 0.6128, 0.7434], ["O", "4c", 0.1735, 0.1909, 0.9699], ["O", "4c", 0.1867, 0.7507, 0.4295]], "relaxed_in": "r²SCAN", "starting_structure": "a calculated one from the Materials Project"}, "values": {"band_gap_eV": 5.89, "gap_type": "indirect", "valence_top_at": "zone-boundary point k = (0.5, 0.5, 0)", "conduction_bottom_at": "Γ", "least_direct_gap_eV": 6.05, "least_direct_gap_at": "Γ", "band_gap_with_spin_orbit_eV": 5.89}, "measured": ["Measured on SrAl2O4 (P21): band gap 6.5 eV.", "Measured on SrAl2O4 (P21): optical gap 6.5 eV (onset of fundamental absorption in VUV spectra)."], "ground_state": {"method": "r²SCAN", "program": "dft", "energy_above_hull_meV_per_atom": 15, "band_gap_eV": 4.87, "magnetic_order": "none"}, "notes_on_the_results": {"notes": ["Spin–orbit coupling doesn't change the gap in r²SCAN on this structure, and so is taken not to change HSE06's.", "The remaining notes are on the crystal's structure and ground state.", "The crystal lies 15 meV per atom above another structure of this formula, a measured one (COD 2002284) in space group P2_1."], "on_the_method": {"known_error": "In our tests on crystals other than halides to which it gave 4 to 6 eV, HSE06 missed 14 measured band gaps by 0.4 eV on average, nearly always too narrow, and 28 edges of absorption by as much, either way."}}, "run_times": {"this_property": ["HSE06 single point with band energies (14 atoms, 30 k-points, bands at 5 k-points): 36 s on 16 vCPUs (Intel Xeon).", "r²SCAN+SOC single point with band energies (14 atoms, 48 k-points, with a search for the band edges over many further k-points): 22 s on 16 vCPUs (AMD EPYC).", "Together these used 15 vCPU-minutes.", "Of these, the runs added for a study of the band edges with spin–orbit coupling (methods run: r²SCAN+SOC) used 5.9 vCPU-minutes.", "A calculation may also rest on runs that weren't added for it."]}}